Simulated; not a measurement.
{"formula": "Al8SbAs7", "space_group": "F-43m", "property": "Pockels effect", "method": {"name": "r²SCAN perturbation theory for χ⁽²⁾, the Raman tensors, the Born charges and the vibrations at Γ, in a clamped cell at 0 K and at low optical frequency", "program": "The DFT code, with our own scripts for combining those by Veithen, Gonze and Ghosez's formula", "known_error": "In our tests on three crystals whose gaps in r²SCAN are under 1.5 eV, CdSe's r was 0.9 times the measured one, GaAs's 1.4 times, and CuCl's had the wrong sign."}, "notes": ["r is in Voigt's notation, with x, y and z along a, b and c. Symmetry gives the entries that aren't listed, and all change sign in the inverted crystal.", "Each largest value is over all polarisations of the light and directions of the field. The field's sense, which isn't given, is the one that makes r positive, and its parts' signs follow that.", "A field E changes the refractive index n by −n³rE/2.", "A direction in square brackets is a lattice vector's.", "The values leave out spin–orbit coupling.", "The remaining notes are on the crystal's structure and ground state.", "The gap in r²SCAN is typically 20 to 30% too narrow, by our tests.", "With spin–orbit coupling a gap in r²SCAN is usually too narrow, so it needn't be nearer the real one than the gap without."], "values": {"largest_r_pm_per_V": 1.16, "largest_n3r_pm_per_V": 29.0, "largest_n3r_over_the_permittivity_along_the_field_pm_per_V": 2.76, "of_the_largest_r": {"light_polarised": "along [111]", "field": "along [111]", "electrons_part_pm_per_V": 1.91, "ions_part_pm_per_V": -0.75, "clamped_permittivity_along_the_field": 10.5, "vibrations_that_give_most": [{"frequency_cm-1": 352, "part_pm_per_V": -0.52, "kinetic_energy": "78% on Al and 14% on As"}, {"frequency_cm-1": 339, "part_pm_per_V": -0.17, "kinetic_energy": "78% on Al and 20% on As"}]}, "r_pm_per_V": {"r41": 1.01}, "electrons_parts_pm_per_V": {"r41": 1.66}, "ions_parts_pm_per_V": {"r41": -0.65}, "refractive_index": 2.921}, "structure": {"cell": {"a": 11.485}, "sites": [["Al", "16e", 0.13, 0.13, 0.13], ["Al", "16e", 0.6246, 0.6246, 0.6246], ["Sb", "4a", 0, 0, 0], ["As", "4b", 0.5, 0.5, 0.5], ["As", "24g", 0.5004, 0.25, 0.25]], "relaxed_in": "r²SCAN", "starting_structure": "an ordered model of a disordered alloy, made by putting other elements into a structure from the Materials Project or the Crystallography Open Database and relaxing it with the learned potential PET-OMat"}, "ground_state": {"method": "r²SCAN", "program": "dft", "energy_above_hull_meV_per_atom": 20, "magnetic_order": "none"}, "notes_on_the_results": {"notes": ["The electrons' response keeps r²SCAN's own gap, which is about 1.4 eV on its k-mesh, though a mesh can miss the band edges. The cell is clamped, as above its acoustic resonances, so the part that a piezoelectric strain adds is left out.", "The product n³r is largest for about the same light and field as r.", "The ratio of n³r to the clamped permittivity along the field is largest for about the same light and field as r."]}, "run_times": {"this_property": ["r²SCAN DFPT Raman tensors and χ⁽²⁾ with their ground state (16 atoms, 3×3×3 k-mesh, 5×5×5 k-mesh for the density and further k-points of its own for the field's response): 2.3 min on 16 vCPUs (AMD EPYC).", "r²SCAN DFPT Γ-point phonons, permittivity and Born charges with their ground state (16 atoms, 4×4×4 k-mesh, further k-points of its own for the field's response): 36 s on 16 vCPUs (AMD EPYC).", "Together these used 46 vCPU-minutes."]}}